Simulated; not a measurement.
{"formula": "CuFeP2O7", "space_group": "P1", "property": "magnetic ground state among collinear orders", "method": {"name": "r²SCAN+U (U = 2.5 eV on Fe)", "program": "dft", "known_error": "On oxides and halides with a U in our tests, it told rightly whether a magnet has a net moment or is an antiferromagnet in 158 of 184, missed measured ordered moments by 0.3 μB on average, and gave an order to 10 of 11 that really have none. Its competing phases and elements may have used one too. Put on one zero, their energies agreed within 0.13 meV per atom in nine of ten, but about one magnetic run in fifty ended in another state."}, "notes": ["The moments are spins alone, and a site's is that within a sphere whose radius is about 0.4 of its atom's shortest bond.", "A label such as O3 counts that element's sites, in the structure's order.", "r²SCAN binds monovalent Cu in oxides too weakly against divalent Cu and the metal, by about 0.1 eV for each Cu atom in our test against measurement. So it makes Cu₂O unstable against CuO and Cu, though the real one is stable.", "With a U, an order of the d orbitals can distort a crystal far more than it really does."], "caution": "Some of these results are doubtful; see the notes after them.", "structure": {"cell": {"a": 4.526, "b": 5.246, "c": 5.406, "alpha": 102.56, "beta": 99.16, "gamma": 100.17}, "sites": [["Cu", "1a", 0, 0, 0], ["Fe", "1a", 0.0027, 0.6259, 0.3877], ["P", "1a", 0.4217, 0.5039, 0.9059], ["P", "1a", 0.6048, 0.0837, 0.4915], ["O", "1a", 0.2282, 0.3736, 0.0716], ["O", "1a", 0.2493, 0.6463, 0.7397], ["O", "1a", 0.2993, 0.9255, 0.317], ["O", "1a", 0.5215, 0.2576, 0.7369], ["O", "1a", 0.7271, 0.6868, 0.0622], ["O", "1a", 0.7797, 0.2564, 0.3498], ["O", "1a", 0.8006, 0.9114, 0.6102]], "relaxed_in": "r²SCAN+U (U = 2.5 eV on Fe)", "starting_structure": "a calculated one from the Open Quantum Materials Database"}, "values": {"magnetic_order": "antiferromagnetic", "kind_of_order_is_decided_in_this_method": true, "net_moment_μB_per_formula_unit": 0.0, "site_moments_μB": {"Cu": [0.58, -0.58], "Fe": [3.58, -3.58], "O3": [0.05, -0.05], "O5": [0.06, -0.06], "O2": [0.04, -0.04], "O6": [0.03, -0.03], "O7": [0.07, -0.07]}, "list_of_orders": [{"order": "parallel spins", "energy_meV_per_magnetic_atom": 0}, {"order": "spins opposed in all of the Cu–Fe pairs at 3.17 Å, none at 3.46 Å and all of the Cu–Cu pairs at 4.52 Å", "energy_meV_per_magnetic_atom": 1.8}, {"order": "spins opposed in all of the Cu–Fe pairs at 3.17 Å, none at 3.46 Å and none of the Cu–Cu pairs at 4.52 Å", "energy_meV_per_magnetic_atom": 3.5}, {"order": "the ground state's order (spins opposed in none of the Cu–Fe pairs at 3.17 Å, half at 3.46 Å and none of the Cu–Cu pairs at 4.52 Å)", "energy_meV_per_magnetic_atom": 3.5}, {"order": "Cu opposed to Fe (spins opposed in all of the Cu–Fe pairs at 3.17 Å, all at 3.46 Å and none of the Cu–Cu pairs at 4.52 Å)", "energy_meV_per_magnetic_atom": 14.6}]}, "ground_state": {"method": "r²SCAN+U", "program": "dft", "energy_above_hull_meV_per_atom": 20}, "notes_on_the_results": {"notes": ["By their coarse meshes of k-points, the list's energies can be several meV off.", "The crystal's relaxation began in space group C2 with 11 atoms in the primitive cell, and didn't keep that symmetry.", "Spins are parallel out to 3.46 Å, and opposed in all of the Cu–Fe pairs at 3.49 Å and in none of the Cu–Cu pairs at 4.53 Å. The spins form (010) layers 1.9 to 3.1 Å apart, two up and two down.", "This is the lowest state found from 14 collinear starts. The list's distances and energies, per Cu or Fe atom, are from rougher runs with fewer k-points, on the structure to which parallel spins first relaxed. With the two compared states relaxed and with the full k-points, this state lies 3.2 meV per Cu or Fe atom below parallel spins. The list leaves out further states, from +5.4 up.", "Parallel spins gain 6.0 meV per Cu or Fe atom by a distortion that changes the crystal's symmetry, to which an opposed order led, and the comparison allows for that.", "The electrons with a U may settle in several states, and this is the lowest that a search found in this cell. The orbitals with a U have less symmetry than the starting structure, and the atoms were free to follow.", "The crystal has moments on Cu, which has no U, and in our tests on such compounds so narrow a gap in r²SCAN+U was typically a seventh of HSE06's."]}}